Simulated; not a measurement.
{"formula": "Ba3P2", "space_group": "I-42d", "property": "spin–orbit splittings at the band edges", "method": {"name": "r²SCAN with spin–orbit coupling", "program": "dft", "known_error": "In our tests on 11 semiconductors with no atom heavier than tellurium, r²SCAN's split-off energies were typically 5% under the measured ones (in Carrier and Wei, arXiv:cond-mat/0403409), while its gaps are usually too narrow, and its spin splittings have had only one test against measurement (Sakano et al., arXiv:1205.3005)."}, "notes": ["The bands, and so the gap, were made self-consistent with spin–orbit coupling, with no atom moved."], "caution": "The crystal's structure or ground state is in some doubt; see the notes after the results.", "values": {"r²SCAN_gap_without_the_coupling_eV": 0.41, "r²SCAN_gap_with_the_coupling_eV": 0.39, "valence_top_at": "Γ", "conduction_bottom_at": "Γ", "valence_spin_splitting_meV": 0, "valence_spin_splitting_coefficient_α_eV_Å": "under 0.05", "conduction_spin_splitting_meV": 0, "conduction_spin_splitting_coefficient_α_eV_Å": "under 0.05"}, "structure": {"cell": {"a": 9.775, "c": 29.275}, "sites": [["Ba", "16e", 0.0633, 0.1862, 0.0653], ["Ba", "16e", 0.0692, 0.188, 0.3909], ["Ba", "16e", 0.0851, 0.1622, 0.7319], ["P", "8c", 0, 0, 0.1652], ["P", "8d", 0.3783, 0.25, 0.125], ["P", "16e", 0.138, 0.2399, 0.2885]], "relaxed_in": "r²SCAN+rVV10", "starting_structure": "a calculated one from the Materials Project"}, "ground_state": {"method": "r²SCAN+rVV10", "program": "dft", "energy_above_hull_meV_per_atom": 0, "magnetic_order": "none"}, "notes_on_the_results": {"notes": ["Without the coupling, neither edge is a threefold level that lies clear of the other bands, so no split-off energy is given.", "Spins at the valence edge: the band's two branches lie within 1 meV of each other. Near Γ they have no splitting that is linear in k, or one with a coefficient under 0.05 eV Å. The fit gives about 0.020, which is too small to be resolved here.", "Spins at the conduction edge: the band's two branches lie within 1 meV of each other. Near Γ they have no splitting that is linear in k, or one with a coefficient under 0.05 eV Å. The fit gives about 0.011, which is too small to be resolved here.", "The remaining notes are on the crystal's structure and ground state.", "Learned potentials relaxed some other structures of this formula and put them higher, and DFT didn't calculate them, so one may still be lower.", "In r²SCAN+rVV10, a gap as narrow as this crystal's is often half the real one, or less."]}, "run_times": {"this_property": ["r²SCAN single point (40 atoms, 9 k-points): 25 s on 4 vCPUs (AMD EPYC).", "r²SCAN single point (40 atoms, 32 k-points): 20 s on 16 vCPUs (AMD EPYC).", "r²SCAN single point with band energies, 2 runs (40 atoms, 32 k-points): 28 s (bands at 3 k-points) and 38 s (bands at 29 k-points) on 16 vCPUs (AMD EPYC).", "r²SCAN+SOC single point with band energies (40 atoms, 16 k-points, with a search for the band edges over many further k-points): 5.6 min on 16 vCPUs (AMD EPYC).", "Together these used 1.9 vCPU-hours."]}}